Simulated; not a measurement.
{"formula": "Rb2BaPb2S4", "space_group": "C2/m", "property": "orbital make-up of the electronic states", "method": {"name": "r²SCAN+rVV10, with Löwdin's projections of the states", "program": "our DFT code", "known_error": "In our tests on 61 crystals, our DFT code and VASP agreed within 0.05 eV on a centre and 1 point on a share nine times in ten, but another choice of orbitals often changes a share by 10 to 60% of itself, and typically moves a centre by 0.1 eV, or by 0.3 for an early metal's d and 0.7 for a metal's p."}, "notes": ["Our DFT code projects the states on free atoms' orbitals, made orthogonal by Löwdin's method, and our own script averages over energy, so counts and shares are approximate.", "A shell's centre is the mean energy of the middle 80% of its filled states, over all its element's atoms, and its marks are the means around their 10% and 90% points. Its count includes its share of the bonds, so a formally empty shell has one too.", "Energies are from the valence-band top, and states are counted down to −17 eV. A shell may have gaps between its marks, so its centre is a mean and needn't be a level. Weight in a distant band can pull a mark far out, and the centre too.", "The shares of the highest filled and the lowest empty state are means over any states that are degenerate with them. Those within 0.3 eV can differ, since a flatter band nearby can outweigh that state.", "The rest of the states lies in shells that aren't named, such as most elements' outer s, or in no orbital, as between the atoms. Most metals' empty p shells aren't projected on, so their neighbours' counts and shares take in part of that weight.", "The empty d shell of Ba is projected on for the shares, and not for the counts.", "The d shell of Ba is wide enough to take in part of the neighbours' states, so its weight in the filled states can be too high.", "These states are calculated without spin–orbit coupling, which would split Ba 5p, Pb 6p and Rb 4p.", "The remaining notes are on the crystal's structure and ground state.", "With spin–orbit coupling a gap in r²SCAN+rVV10 is usually too narrow, so it needn't be nearer the real one than the gap without."], "caution": "The crystal's structure or ground state is in some doubt; see the notes after the results.", "structure": {"cell": {"a": 18.451, "b": 4.222, "c": 8.503, "beta": 118.49}, "sites": [["Rb", "4i", 0.1138, 0, 0.5411], ["Ba", "2a", 0, 0, 0], ["Pb", "4i", 0.3093, 0, 0.9513], ["S", "4i", 0.1893, 0, 0.2515], ["S", "4i", 0.4585, 0, 0.2215]], "relaxed_in": "r²SCAN+rVV10", "starting_structure": "a calculated one from the Alexandria database"}, "values": {"filled_shells": {"Rb 4p": {"electrons_per_atom": 6.0, "centre_eV": -11.01, "lower_mark_eV": -11.3, "upper_mark_eV": -10.8}, "Ba 5p": {"electrons_per_atom": 6.0, "centre_eV": -12.14, "lower_mark_eV": -13.0, "upper_mark_eV": -11.0}, "Pb 6s": {"electrons_per_atom": 1.8, "centre_eV": -7.33, "lower_mark_eV": -11.1, "upper_mark_eV": -1.9}, "Pb 6p": {"electrons_per_atom": 1.9, "centre_eV": null, "lower_mark_eV": null, "upper_mark_eV": -1.1}, "S 3p": {"electrons_per_atom": 5.0, "centre_eV": -1.66, "lower_mark_eV": -3.5, "upper_mark_eV": -0.7}}, "shares_within_0.3_eV_of_the_valence_band_top_percent": {"S 3p": 68, "Pb 6s": 19, "Pb 6p": 6, "Ba 5d": 3, "the rest": 4}, "shares_within_0.3_eV_of_the_conduction_band_bottom_percent": {"Pb 6p": 57, "S 3p": 18, "Pb 6s": 9, "Ba 5d": 1, "the rest": 14}, "shares_of_the_highest_filled_state_percent": {"S 3p": 72, "Pb 6s": 20, "Pb 6p": 4, "Ba 5d": 1, "the rest": 3}, "shares_of_the_lowest_empty_state_percent": {"Pb 6p": 58, "S 3p": 13, "Pb 6s": 8, "Ba 5d": 3, "the rest": 18}}, "ground_state": {"method": "r²SCAN+rVV10", "program": "our DFT code", "energy_above_hull_meV_per_atom": 45, "magnetic_order": "none"}, "notes_on_the_results": {"notes": ["Part of Pb 6p lies far down, among the s bands, which pull its lower mark down to −11.6 eV, and can pull its centre too, which comes out at −3.53 eV, so neither is given as a value.", "The highest energy at which Rb 4p holds most of the states is −10.71 eV, with no empty range between that and the next filled states. The highest energy at which Ba 5p holds most of the states is −12.01 eV, with no empty range between that and the next filled states.", "The remaining notes are on the crystal's structure and ground state.", "Spin–orbit coupling narrows the gap in r²SCAN+rVV10 little, if at all. In our tests on such compounds of Pb, Bi or Po, that gap was typically 20 to 30% narrower than HSE06's, which may itself be too wide."]}, "run_times": {"this_property": ["Our DFT code, r²SCAN+rVV10 single point with density of states, 2 runs (9 atoms, 144 k-points, 1,568-point k-mesh for the density of states): 81 to 94 s each on 16 vCPUs (Intel Xeon).", "Of these, the runs added for the analysis of the shells (methods run: r²SCAN+rVV10) used 25 vCPU-minutes.", "Of these, the runs added for the analysis of the band edges (methods run: r²SCAN+rVV10) used 22 vCPU-minutes.", "A calculation may also rest on runs that weren't added for it."]}}